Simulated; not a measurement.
{"formula": "BaSr2As4", "space_group": "Fdd2", "property": "phonon spectrum", "method": {"name": "harmonic phonons by finite displacements in r²SCAN+rVV10", "program": "The DFT code for the forces and phonopy 4.13 for the interpolation, with our own scripts for the force constants and sums", "known_error": "In our tests of r²SCAN on insulators without moments, the highest optical frequency at Γ, without any longitudinal shift, was typically 1.3% from the measured one (91 crystals) and the entropy at 298 K 1.2% (62), with nine in ten within about 6 and 4%, but one soft polar mode was 30% too low."}, "notes": ["The force constants are from frozen waves at 5 distinct wavevectors, on a superlattice that is at least 12 Å across.", "The LO–TO splitting is from Born charges and ε∞ found by perturbation theory with r²SCAN.", "The optical frequencies at Γ are without the shift of the longitudinal modes.", "The sums over the modes are given whether or not the crystal survives to each temperature, and leave out anharmonicity and thermal expansion.", "An instability between the calculated wavevectors could be missed, as could a weak one to a uniform strain.", "The Debye temperature is that of a Debye spectrum with the same mean frequency, and can lie far from the usual one, which rests on the sound waves.", "The dispersion's lines are in the reciprocal axes of the conventional cell, and run from Γ up to the wave that doubles the primitive cell. A point with * is interpolated, which is least sure for the lowest branches, and can make a real mode imaginary. At ζ = 0 the longitudinal modes have their shift for that direction.", "Wavevectors q are in the reciprocal axes of the conventional cell. After ≡ comes the shortest equivalent one."], "caution": "The crystal's structure or ground state is in some doubt; see the notes after the results.", "structure": {"cell": {"a": 14.885, "b": 18.065, "c": 6.208}, "sites": [["Ba", "8a", 0, 0, 0], ["Sr", "16b", 0.0024, 0.166, 0.4804], ["As", "16b", 0.0819, 0.3278, 0.5015], ["As", "16b", 0.087, 0.4971, 1.0029]], "relaxed_in": "r²SCAN+rVV10", "starting_structure": "a calculated one, made by putting other elements into a structure from the Materials Project or the Crystallography Open Database and relaxing it with the learned potential PET-OMat"}, "values": {"has_imaginary_modes": false, "highest_frequency_cm-1": 243, "optical_frequencies_at_gamma_cm-1": [56, 58, 68, 71, 73, 74, 81, 85, 86, 92, 92, 96, 98, 99, 100, 101, 117, 118, 118, 121, 122, 126, 128, 133, 136, 139, 141, 141, 148, 148, 150, 153, 157, 169, 172, 234, 236, 239, 239], "highest_longitudinal_frequency_at_gamma_cm-1": 243, "frequencies_at_zone_boundary_cm-1": {"q = (0, 1, 0)": [35, 35, 40, 40, 67, 67, 72, 72, 80, 80, 82, 82, 86, 86, 95, 95, 101, 101, 107, 107, 112, 112, 120, 120, 128, 128, 135, 135, 143, 143, 145, 145, 153, 153, 165, 165, 172, 172, 237, 237, 239, 239], "q = (0, 0, 1) ≡ (1, 1, 0)": [43, 43, 53, 53, 60, 60, 68, 68, 73, 73, 84, 84, 96, 96, 96, 96, 103, 103, 110, 110, 117, 117, 120, 120, 128, 128, 133, 133, 140, 140, 146, 146, 152, 152, 154, 154, 172, 172, 237, 237, 240, 240], "q = (1, 0, 0)": [44, 44, 48, 48, 58, 58, 69, 69, 74, 74, 83, 83, 94, 94, 98, 98, 101, 101, 109, 109, 111, 111, 122, 122, 131, 131, 136, 136, 146, 146, 147, 147, 150, 150, 150, 150, 172, 172, 238, 238, 240, 240], "q = (1/2, 1/2, 1/2)": [45, 49, 53, 61, 64, 67, 73, 74, 81, 82, 88, 90, 92, 94, 97, 100, 100, 102, 106, 109, 112, 115, 118, 121, 126, 128, 130, 134, 138, 140, 143, 146, 148, 152, 154, 158, 173, 175, 236, 237, 237, 241]}, "dispersion_cm-1": {"(ζ, 0, 0)": {"ζ = 0": [0, 0, 0, 56, 58, 68, 73, 73, 74, 81, 85, 86, 92, 92, 96, 98, 99, 100, 103, 117, 117, 121, 122, 122, 126, 133, 136, 139, 141, 141, 146, 148, 150, 150, 153, 157, 169, 172, 234, 236, 239, 243], "ζ = 1/2*": [24, 26, 40, 58, 59, 64, 64, 68, 78, 78, 82, 84, 92, 94, 98, 99, 101, 102, 104, 111, 115, 119, 121, 122, 128, 132, 135, 140, 142, 144, 146, 148, 149, 151, 152, 155, 170, 172, 235, 237, 239, 242], "ζ = 1": [44, 44, 48, 48, 58, 58, 69, 69, 74, 74, 83, 83, 94, 94, 98, 98, 101, 101, 109, 109, 111, 111, 122, 122, 131, 131, 136, 136, 146, 146, 147, 147, 150, 150, 150, 150, 172, 172, 238, 238, 240, 240]}, "(0, ζ, 0)": {"ζ = 0": [0, 0, 0, 56, 58, 68, 71, 73, 74, 81, 85, 88, 92, 92, 96, 98, 99, 101, 102, 117, 117, 118, 121, 124, 126, 128, 133, 136, 139, 141, 141, 148, 150, 150, 157, 169, 172, 177, 236, 238, 239, 239], "ζ = 1/2*": [19, 21, 37, 50, 51, 70, 72, 74, 76, 84, 85, 86, 89, 92, 94, 95, 98, 103, 105, 110, 115, 115, 120, 122, 127, 128, 134, 136, 140, 143, 144, 148, 150, 155, 156, 170, 171, 175, 236, 238, 239, 239], "ζ = 1": [35, 35, 40, 40, 67, 67, 72, 72, 80, 80, 82, 82, 86, 86, 95, 95, 101, 101, 107, 107, 112, 112, 120, 120, 128, 128, 135, 135, 143, 143, 145, 145, 153, 153, 165, 165, 172, 172, 237, 237, 239, 239]}, "(0, 0, ζ)": {"ζ = 0": [0, 0, 0, 56, 58, 68, 71, 73, 74, 82, 85, 86, 92, 95, 96, 98, 99, 100, 101, 117, 118, 118, 121, 122, 126, 128, 133, 136, 141, 141, 147, 148, 148, 153, 157, 169, 169, 172, 234, 236, 239, 240], "ζ = 1/2*": [43, 43, 53, 56, 69, 70, 72, 74, 76, 86, 88, 88, 93, 94, 97, 101, 102, 105, 105, 106, 114, 118, 118, 120, 123, 130, 130, 135, 141, 142, 144, 146, 148, 148, 153, 156, 173, 175, 236, 236, 239, 240], "ζ = 1": [43, 43, 53, 53, 60, 60, 68, 68, 73, 73, 84, 84, 96, 96, 96, 96, 103, 103, 110, 110, 117, 117, 120, 120, 128, 128, 133, 133, 140, 140, 146, 146, 152, 152, 154, 154, 172, 172, 237, 237, 240, 240]}}, "density_of_states": {"bin_width_cm-1": 20, "percent_of_modes": [0, 2, 8, 12, 16, 15, 16, 16, 6, 0, 0, 8, 2]}, "mean_frequency_cm-1": 121, "mean_frequency_by_element_cm-1": {"Ba": 92, "Sr": 107, "As": 134}, "debye_temperature_of_the_mean_frequency_K": 231, "widest_gap_cm-1": 57, "branch_groups": [{"branches": 38, "range_cm-1": [0, 177], "kinetic_energy_percent": {"As": 53, "Sr": 31, "Ba": 16}}, {"branches": 4, "range_cm-1": [234, 243], "kinetic_energy_percent": {"As": 98}}], "zero_point_energy_meV_per_atom": 22.4, "vibrational_free_energy_meV_per_atom": {"50 K": 21, "100 K": 15, "200 K": -10, "298 K": -48, "600 K": -207, "1000 K": -477}, "vibrational_entropy_J_per_K_mol_atoms": {"50 K": 6.1, "100 K": 16.8, "200 K": 31.8, "298 K": 41.2, "600 K": 58.4, "1000 K": 71.1}, "isochoric_heat_capacity_J_per_K_mol_atoms": {"50 K": 11.2, "100 K": 19.3, "200 K": 23.2, "298 K": 24.1, "600 K": 24.7, "1000 K": 24.9}, "isochoric_specific_heat_at_298_K_J_per_g_K": 0.276, "mean_on_site_force_constant_N_per_m": {"Ba": 79, "Sr": 66, "As": 94}, "rms_displacement_along_one_axis_at_298_K_Å": {"Ba": 0.105, "Sr": 0.109, "As": 0.107}, "rms_displacement_along_one_axis_at_0_K_Å": {"Ba": 0.04, "Sr": 0.045, "As": 0.046}, "rms_displacement_by_axis_at_298_K_Å": {"Ba": {"a": 0.109, "b": 0.116, "c": 0.089}, "Sr": {"a": 0.109, "b": 0.099, "c": 0.12}, "As": {"a": 0.111, "b": 0.104, "c": 0.105}}}, "ground_state": {"method": "r²SCAN+rVV10", "program": "dft", "energy_above_hull_meV_per_atom": 12, "magnetic_order": "none"}, "notes_on_the_results": {"notes": ["The zone's boundary is listed only where a wave doubles the cell. The softest mode there has 57% of its kinetic energy on As, 22% on Ba and 21% on Sr. As moves furthest.", "The remaining notes are on the crystal's structure and ground state.", "At its size, the gap in r²SCAN+rVV10 is typically 20 to 40% too narrow, by our tests, and can be under half the real one."]}, "run_times": {"this_property": ["r²SCAN+rVV10 single point, 98 runs: from 14 s (14 atoms, 192 k-points) to 3.6 min (28 atoms, 96 k-points) on 16 vCPUs, summing to 2.4 h.", "r²SCAN DFPT permittivity and Born charges with their ground state (14 atoms, 75 k-points, further k-points of its own for the field's response): 56 s on 16 vCPUs (AMD EPYC).", "phonopy, phonon spectrum and thermal properties from given force constants (14 atoms): 4 s on 4 vCPUs (AMD EPYC).", "phonopy, phonon density of states from given force constants (14 atoms): 3 s on 4 vCPUs (AMD EPYC).", "phonopy, phonon dispersion from given force constants (14 atoms): 2 s on 4 vCPUs (AMD EPYC).", "Together these used 39 vCPU-hours."]}}